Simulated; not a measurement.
{"formula": "Ag2CdSiTeSe3", "space_group": "Cm", "property": "phonon spectrum", "method": {"name": "harmonic phonons by finite displacements in r²SCAN+rVV10", "program": "The DFT code for the forces and phonopy 4.13 for the dynamical matrices, with our own scripts for the force constants, their interpolation and the sums", "known_error": "In our tests of r²SCAN on insulators without moments, the highest optical frequency at Γ, without any longitudinal shift, was typically 1.3% from the measured one (91 crystals) and the entropy at 298 K 1.2% (62), with nine in ten within about 6 and 4%, but one soft polar mode was 30% too low. Those tests had phonopy's usual interpolation, and not this one, which hasn't been tested against measurement. It's least sure for the softest sound waves, which it can make too stiff or too soft, and so for the displacements, above all in layers, chains or molecules."}, "notes": ["The force constants are from frozen waves at 6 distinct wavevectors, on a superlattice that is at least 11 Å across.", "The LO–TO splitting is from Born charges and ε∞ found by perturbation theory with r²SCAN.", "The optical frequencies at Γ are without the shift of the longitudinal modes.", "The sums over the modes are given whether or not the crystal survives to each temperature, and leave out anharmonicity and thermal expansion.", "An instability between the calculated wavevectors could be missed, as could a weak one to a uniform strain.", "The Debye temperature is that of a Debye spectrum with the same mean frequency, and can lie far from the usual one, which rests on the sound waves.", "Wavevectors q are in the reciprocal axes of the conventional cell.", "The values leave out spin–orbit coupling.", "The remaining notes are on the crystal's structure and ground state.", "r²SCAN+rVV10 puts Cu's and Ag's filled d levels too high, so such a compound's gap is typically 0.6 to 1.1 eV too narrow, and can close."], "values": {"has_imaginary_modes": false, "highest_frequency_cm-1": 420, "optical_frequencies_at_gamma_cm-1": [22, 27, 37, 57, 61, 66, 115, 120, 128, 139, 145, 152, 164, 166, 174, 179, 184, 204, 356, 372, 407], "highest_longitudinal_frequency_at_gamma_cm-1": 420, "frequencies_at_zone_boundary_cm-1": {"q = (0, 0, 1/2)": [13, 22, 24, 31, 31, 54, 56, 59, 87, 101, 126, 129, 145, 145, 157, 163, 165, 174, 175, 177, 205, 363, 379, 418], "q = (1/2, 1/2, 1/2)": [14, 27, 30, 34, 47, 56, 64, 71, 95, 108, 115, 123, 135, 141, 152, 160, 170, 174, 181, 182, 206, 359, 383, 406], "q = (1, 0, 1/2)": [18, 31, 33, 33, 35, 48, 49, 60, 95, 111, 127, 129, 136, 145, 152, 158, 168, 170, 172, 186, 207, 364, 392, 415], "q = (1, 0, 0)": [19, 30, 31, 35, 36, 45, 49, 56, 94, 117, 121, 130, 133, 144, 150, 160, 174, 175, 175, 180, 206, 373, 379, 418], "q = (1/2, 1/2, 0)": [19, 25, 32, 36, 44, 58, 64, 70, 91, 107, 115, 124, 139, 144, 146, 161, 170, 173, 182, 183, 205, 364, 387, 401]}, "dispersion_cm-1": {"(ζ, 0, 0)": {"ζ = 0": [0, 0, 0, 22, 28, 37, 57, 61, 66, 118, 120, 132, 139, 147, 152, 165, 166, 177, 181, 184, 204, 370, 372, 407], "ζ = 1/4*": [15, 17, 25, 33, 34, 42, 60, 60, 68, 116, 121, 128, 141, 145, 152, 164, 165, 178, 181, 183, 204, 370, 376, 406], "ζ = 1/2*": [19, 25, 26, 34, 38, 54, 59, 66, 84, 111, 121, 123, 140, 146, 153, 164, 165, 174, 178, 183, 204, 370, 382, 407], "ζ = 3/4*": [18, 27, 29, 35, 40, 50, 55, 58, 93, 113, 122, 126, 133, 146, 151, 162, 170, 174, 177, 181, 205, 371, 381, 413], "ζ = 1": [19, 30, 31, 35, 36, 45, 49, 56, 94, 117, 121, 130, 133, 144, 150, 160, 174, 175, 175, 180, 206, 373, 379, 418]}, "(0, ζ, 0)": {"ζ = 0": [0, 0, 0, 22, 27, 37, 57, 62, 66, 115, 128, 129, 141, 145, 153, 164, 171, 174, 179, 184, 204, 356, 389, 407], "ζ = 1/4*": [14, 18, 23, 29, 36, 39, 56, 62, 69, 114, 127, 130, 137, 144, 153, 164, 166, 175, 182, 184, 205, 357, 389, 405], "ζ = 1/2*": [23, 24, 31, 35, 39, 48, 53, 70, 79, 113, 118, 132, 132, 144, 151, 163, 166, 176, 180, 186, 206, 362, 386, 406], "ζ = 3/4*": [23, 27, 32, 35, 44, 46, 50, 60, 92, 115, 118, 131, 133, 143, 150, 161, 170, 176, 178, 182, 206, 369, 382, 413], "ζ = 1": [19, 30, 31, 35, 36, 45, 49, 56, 94, 117, 121, 130, 133, 144, 150, 160, 174, 175, 175, 180, 206, 373, 379, 418]}, "(0, 0, ζ)": {"ζ = 0": [0, 0, 0, 22, 27, 37, 57, 61, 67, 117, 120, 131, 139, 146, 152, 165, 166, 175, 181, 184, 204, 358, 372, 418], "ζ = 1/8*": [9, 10, 21, 24, 30, 34, 57, 61, 66, 117, 121, 131, 141, 145, 152, 165, 166, 175, 180, 183, 204, 358, 373, 418], "ζ = 1/4*": [16, 17, 27, 28, 28, 45, 56, 60, 68, 114, 123, 131, 143, 145, 153, 164, 165, 174, 179, 180, 204, 360, 376, 417], "ζ = 3/8*": [18, 21, 22, 30, 30, 53, 56, 60, 77, 108, 125, 129, 145, 145, 156, 163, 164, 175, 177, 178, 205, 362, 378, 418], "ζ = 1/2": [13, 22, 24, 31, 31, 54, 56, 59, 87, 101, 126, 129, 145, 145, 157, 163, 165, 174, 175, 177, 205, 363, 379, 418]}}, "density_of_states": {"bin_width_cm-1": 25, "percent_of_modes": [7, 15, 12, 3, 9, 13, 14, 10, 4, 0, 0, 0, 0, 0, 4, 4, 4]}, "mean_frequency_cm-1": 143, "mean_frequency_by_element_cm-1": {"Ag": 75, "Cd": 90, "Si": 341, "Te": 111, "Se": 149}, "debye_temperature_of_the_mean_frequency_K": 274, "widest_gap_cm-1": 149, "branch_groups": [{"branches": 9, "range_cm-1": [0, 95], "kinetic_energy_percent": {"Ag": 46, "Se": 21, "Cd": 20, "Te": 11}}, {"branches": 11, "range_cm-1": [101, 186], "kinetic_energy_percent": {"Se": 54, "Te": 17, "Ag": 17, "Cd": 10}}, {"branches": 1, "range_cm-1": [204, 207], "kinetic_energy_percent": {"Se": 84}}, {"branches": 2, "range_cm-1": [356, 392], "kinetic_energy_percent": {"Si": 85, "Se": 12}}, {"branches": 1, "range_cm-1": [401, 420], "kinetic_energy_percent": {"Si": 84, "Se": 16}}], "zero_point_energy_meV_per_atom": 26.5, "vibrational_free_energy_meV_per_atom": {"50 K": 24, "100 K": 17, "200 K": -12, "298 K": -51, "600 K": -215, "1000 K": -491}, "vibrational_entropy_J_per_K_mol_atoms": {"50 K": 9.7, "100 K": 19.8, "200 K": 33.8, "298 K": 42.9, "600 K": 59.8, "1000 K": 72.4}, "isochoric_heat_capacity_J_per_K_mol_atoms": {"50 K": 11.2, "100 K": 17.7, "200 K": 22.2, "298 K": 23.6, "600 K": 24.6, "1000 K": 24.8}, "isochoric_specific_heat_at_298_K_J_per_g_K": 0.261, "mean_on_site_force_constant_N_per_m": {"Ag": 53, "Cd": 74, "Si": 211, "Te": 122, "Se": 130}, "rms_displacement_along_one_axis_at_298_K_Å": {"Ag": 0.229, "Cd": 0.167, "Si": 0.114, "Te": 0.163, "Se": 0.149}, "rms_displacement_along_one_axis_at_0_K_Å": {"Ag": 0.059, "Cd": 0.051, "Si": 0.051, "Te": 0.045, "Se": 0.048}, "rms_displacement_by_axis_at_298_K_Å": {"Ag": {"a": 0.212, "b": 0.256, "c": 0.215}, "Cd": {"a": 0.153, "b": 0.16, "c": 0.174}, "Si": {"a": 0.113, "b": 0.112, "c": 0.117}, "Te": {"a": 0.128, "b": 0.21, "c": 0.151}, "Se": {"a": 0.157, "b": 0.146, "c": 0.143}}}, "structure": {"cell": {"a": 8.453, "b": 8.272, "c": 7.328, "beta": 124.04}, "sites": [["Ag", "4b", 0, 0.2284, 0], ["Cd", "2a", 0.4725, 0, 0.4823], ["Si", "2a", 0.965, 0, 0.4795], ["Te", "2a", 0.3234, 0, 0.7419], ["Se", "2a", 0.8543, 0, 0.7006], ["Se", "4b", 0.3675, 0.2787, 0.2518]], "relaxed_in": "r²SCAN+rVV10", "starting_structure": "a calculated one from the Open Quantum Materials Database"}, "ground_state": {"method": "r²SCAN+rVV10", "program": "dft", "energy_above_hull_meV_per_atom": 62, "magnetic_order": "none"}, "notes_on_the_results": {"notes": ["For the interpolation, each force constant, apart from the dipoles' part, which is summed by Ewald's method, is shared among its pair's periodic images, with weights that fall as the seventh power of their distance, and the shares are then adjusted to meet Born and Huang's conditions of rotational invariance and zero stress. That leaves the modes at the superlattice's own wavevectors as they were calculated.", "The zone's boundary is listed only where a wave doubles the cell. The softest mode there has 68% of its kinetic energy on Ag and 23% on Se. Ag moves furthest.", "The dispersion's lines are in the reciprocal axes of the conventional cell, and run from Γ up to the wave that doubles the primitive cell. A point with * is interpolated, which is least sure for the lowest branches, and can make a real mode imaginary, or an imaginary one real. At ζ = 0 the longitudinal modes have their shift for that direction."]}, "run_times": {"this_property": ["r²SCAN+rVV10 single point, 121 runs: from 16 s (8 atoms, 256 k-points) to 79 s (16 atoms, 128 k-points) on 16 vCPUs (AMD EPYC), summing to 75 min.", "r²SCAN DFPT permittivity and Born charges with their ground state (8 atoms, 180 k-points, further k-points of its own for the field's response): 2.5 min on 16 vCPUs (AMD EPYC).", "phonopy, phonon spectrum and thermal properties from given force constants (8 atoms): 2 s on 4 vCPUs (AMD EPYC).", "phonopy, phonon spectrum and thermal properties from given force constants (8 atoms): 10 s on 1 vCPU (Intel Xeon).", "phonopy, phonon density of states from given force constants (8 atoms): 4 s on 1 vCPU (Intel Xeon).", "phonopy, phonon dispersion from given force constants (8 atoms): 1 s on 1 vCPU (Intel Xeon).", "Together these used 21 vCPU-hours."]}}